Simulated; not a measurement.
{"formula": "Ba3Ag4Ge2", "space_group": "C2/m", "property": "plasma frequency and Fermi velocity", "method": {"name": "r²SCAN", "program": "The DFT code and BoltzTraP2 26.3.1", "known_error": "In our tests on 28 metals, its plasma frequencies missed the measured ones by 13% in the median and were mostly too high, most of all in the magnets Fe and FeSn, at 1.7 and 2.6 times the measured."}, "notes": ["BoltzTraP2 interpolated the bands from 1640 irreducible k-points. The sums over the Fermi surface are at 300 K, without spin–orbit coupling. The plasma frequency is Drude's, unscreened. All electrons are taken to have one mean free path λ, which isn't calculated. Correlations that make electrons heavier are left out."], "values": {"plasma_frequency_eV": 2.43, "rms_fermi_velocity_1e5_m_per_s": 3.76, "resistivity_times_mean_free_path_1e-16_ohm_m2": 35.2, "lowest_plasma_frequency_eV": 0.94, "highest_plasma_frequency_eV": 2.9, "resistivity_times_mean_free_path_along_best_axis_1e-16_ohm_m2": 25.1, "resistivity_times_mean_free_path_along_worst_axis_1e-16_ohm_m2": 148}, "structure": {"cell": {"a": 12.311, "b": 4.678, "c": 9.31, "beta": 99.77}, "sites": [["Ba", "2a", 0, 0, 0], ["Ba", "4i", 0.3274, 0, 0.336], ["Ag", "4i", 0.0548, 0, 0.3784], ["Ag", "4i", 0.2839, 0, 0.9332], ["Ge", "4i", 0.3991, 0, 0.714]], "relaxed_in": "r²SCAN", "starting_structure": "a calculated one from the Alexandria database"}, "ground_state": {"method": "r²SCAN", "program": "dft", "energy_above_hull_meV_per_atom": 47, "magnetic_order": "none"}, "notes_on_the_results": {"notes": ["The plasma frequency is 2.90 eV at 20° from [10−1], 2.89 along b and 0.94 at 4° from [101], with a root mean square of 2.43. On their own k-mesh, these sums have 0.47 states per eV and atom at the Fermi level.", "The resistivity times λ is 25.1 × 10⁻¹⁶ Ω m² at 21° from [10−1], 25.9 along b and 148 at 5° from [101], with a harmonic mean of 35.2."]}, "run_times": {"this_property": ["r²SCAN single point with band energies, 8 runs (9 atoms, 200 k-points): from 9 s (bands at 218 k-points) to 30 s (bands at 820 k-points) on 16 vCPUs (AMD EPYC), summing to 2.6 min.", "BoltzTraP2, band interpolation and Boltzmann transport, 4 runs (9 atoms, 6 bands): from 4 s (86 irreducible k-points) to 14 s (1,640 irreducible k-points) on 4 vCPUs (AMD EPYC), summing to 28 s.", "Together these used 44 vCPU-minutes."]}}